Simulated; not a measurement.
{"formula": "In2Ga3", "space_group": "R-3m", "property": "relaxed structure and formation energy", "method": {"name": "r²SCAN", "program": "dft", "known_error": "On alloys and other crystals with few anions or none in our tests, it missed measured formation enthalpies by 0.05 eV per atom and volumes by 1.5% on average. Its competing phases and elements may have used any of our builds. Put on one zero, their energies agreed within 0.13 meV per atom in nine of ten, but about one magnetic run in fifty ended in another state."}, "notes": ["The hull is built from a list of measured and predicted phases of these elements, in the same method. Most of those were relaxed by a learned potential and then loosely by DFT, which in a few left the potential's cell as it was.", "The states at the Fermi level are averaged over about 0.1 eV.", "A label such as Ga1 counts that element's sites, in the structure's order.", "The formation energy is relative to tetragonal In and α-Ga.", "Our list of phases has no other structure of this formula, so none was compared."], "values": {"formation_energy_eV_per_atom": 0.077, "energy_above_hull_meV_per_atom": 77, "cohesive_energy_eV_per_atom": 2.59, "band_gap_eV": 0.0, "states_at_fermi_level_per_eV_per_atom": 0.35, "unenhanced_sommerfeld_coefficient_mJ_per_K2_per_mol_of_atoms": 0.82, "density_g_per_cm3": 6.69, "volume_Å3_per_atom": 21.78, "magnetic_order": "none", "dimensions_of_bonding": 3, "is_polar": false, "nearest_neighbours_Å": {"Ga–Ga": 2.69, "In–Ga": 2.92}, "neighbours": {"In": "3 Ga at 2.92 Å and 9 In (3 at 3.13 and 6 at 3.54 Å) [distorted cuboctahedron]", "Ga1": "6 Ga at 2.69 Å [octahedron, angles 82 to 98°]", "Ga2": "3 Ga at 2.69 Å and 3 In at 2.92 Å"}, "lowest_mixture_of_other_formulas": [{"formula": "Ga", "share_of_atoms": 0.6}, {"formula": "In", "share_of_atoms": 0.4}], "energy_above_that_mixture_meV_per_atom": 77}, "structure": {"cell": {"a": 3.536, "c": 30.176}, "sites": [["In", "6c", 0, 0, 0.2059], ["Ga", "3a", 0, 0, 0], ["Ga", "6c", 0, 0, 0.3915]], "relaxed_in": "r²SCAN", "before_relaxation": {"source": "a calculated one from the Alexandria database", "space_group": "R-3m", "cell": {"a": 3.444, "c": 33.146}, "sites": [["In", "6c", 0, 0, 0.2056], ["Ga", "3a", 0, 0, 0], ["Ga", "6c", 0, 0, 0.3922]]}}, "notes_on_the_results": {"notes": ["DFT reaches this structure both by itself and after a learned potential has taken the relaxation's first steps. No distortion of lower symmetry was looked for, except any that an order of spins or orbitals brings, so the crystal may be unstable against one.", "The relaxed crystal is itself among the listed phases, one from Alexandria.", "No moments survive from a start with parallel spins."]}, "run_times": {"relaxation_and_ground_state": ["The learned potential PET-MAD, first guess at the structure, which DFT may not use (5 atoms): 8 s on 4 vCPUs (Intel Xeon).", "r²SCAN single point, 5 runs (5 atoms): from 5 s (100 k-points, spin-polarised) to 11 s (432 k-points, spin-polarised, light settings) on 4 vCPUs (Intel Xeon), summing to 37 s.", "r²SCAN relaxation, 3 runs (5 atoms): from 6 s (169 k-points, 3 steps) to 10 s (432 k-points, 4 steps) on 4 vCPUs (Intel Xeon), summing to 25 s.", "r²SCAN relaxation (5 atoms, 784 k-points, 6 steps): 7 s on 16 vCPUs (Intel Xeon).", "r²SCAN single point with band energies (5 atoms, 432 k-points, bands at 208 k-points): 13 s on 4 vCPUs (Intel Xeon).", "Together these used 7.4 vCPU-minutes."]}}